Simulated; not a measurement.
{"formula": "Ag2AuNpCl8", "space_group": "P-1", "property": "relaxed structure and formation energy", "method": {"name": "r²SCAN+rVV10", "program": "dft", "known_error": "On compounds of Pa to Cm in our tests, with or without rVV10, it missed over 50 measured formation enthalpies by 0.07 to 0.08 eV per atom and 147 volumes by 2.2% on average."}, "notes": ["DFT took every step of the relaxation. No distortion of lower symmetry was looked for, except any that an order of spins or orbitals brings, so the crystal may be unstable against one.", "The hull is built from a list of measured and predicted phases of these elements, in the same method. Most of those were relaxed by a learned potential and then loosely by DFT, which in a few left the potential's cell as it was.", "In our tests the cohesive energies of 22 transition metals missed by 0.4 eV per atom on average, and a compound carries its elements' errors in proportion.", "In our tests the cohesive energies of Th to Cm missed by up to 1 eV per atom.", "A label such as Cl1 counts that element's sites, in the structure's order.", "The formation energy is relative to fcc Ag, fcc Au, α-Np and Cl₂ molecules.", "Our list of phases has no other structure of this formula, so none was compared.", "A partly filled 5f shell has several states in r²SCAN, and a calculation can end in one that is up to 0.1 eV per atom above the lowest, with another gap and another ranking of the magnetic orders.", "The moments on neptunium are the spins alone, without the orbital moment, which opposes the spin and is usually as large or larger. The real moments on neptunium, and their order, may be quite different, or they may vanish.", "Neptunium has no stable isotope, so this crystal is radioactive.", "Its gap is called direct or indirect in the zone of the magnetic cell, which is twice as large as the crystal's primitive cell and folds its bands. r²SCAN puts the filled 5f levels of neptunium too high and the empty ones too low, so the real gap may be much wider than r²SCAN's, as it was by 1.5 to 2 eV in our tests of three dioxides.", "The calculation leaves out spin–orbit coupling, which may narrow its gap.", "r²SCAN+rVV10 can choose the wrong magnetic order, or give one to a crystal that really has none."], "caution": "Some of these results are doubtful; see the notes after them.", "values": {"formation_energy_eV_per_atom": -1.21, "energy_above_hull_meV_per_atom": 46, "cohesive_energy_eV_per_atom": 3.34, "band_gap_eV": 0.67, "gap_is_direct": false, "least_direct_gap_eV": 0.75, "density_g_per_cm3": 5.05, "volume_Å3_per_atom": 25.57, "magnetic_order": "antiferromagnetic", "kind_of_order_is_decided_in_this_method": true, "net_moment_μB_per_formula_unit": 0.0, "dimensions_of_bonding": 3, "is_polar": false, "nearest_neighbours_Å": {"Au–Cl": 2.37, "Ag–Cl": 2.54, "Np–Cl": 2.58}, "neighbours": {"Ag": "4 Cl (2 at 2.54, 1 at 2.59 and 1 at 2.78 Å) [AgCl₄, with angles of 90 to 134°]", "Au": "4 Cl (2 at 2.37 and 2 at 2.52 Å) [AuCl₄ square]", "Np": "6 Cl (2 at 2.58, 2 at 2.61 and 2 at 2.66 Å) [NpCl₆ octahedron]", "Cl1": "1 Au at 2.52 Å and 1 Np at 2.66 Å", "Cl2 and Cl4": "1 Ag at 2.54 to 2.59 Å and 1 Np at 2.58 to 2.61 Å", "Cl3": "1 Au at 2.37 Å and 2 Ag at 2.54 and 2.78 Å"}, "shortest_distances_of_other_pairs_Å": {"Ag–Ag": 3.76, "Ag–Au": 3.91, "Ag–Np": 3.98}, "lowest_mixture_of_other_formulas": [{"formula": "Ag2NpCl6", "space_group": "Pnnm", "share_of_atoms": 0.5, "formation_energy_eV_per_atom": -1.523, "structure_is_from": "OQMD"}, {"formula": "AgAuCl4", "space_group": "C2/c", "share_of_atoms": 0.333, "formation_energy_eV_per_atom": -0.574, "structure_is_from": "the Materials Project"}, {"formula": "NpCl4", "space_group": "I4_1/a", "share_of_atoms": 0.139, "formation_energy_eV_per_atom": -2.186, "structure_is_by_analogy": true}, {"formula": "Au", "share_of_atoms": 0.028}], "energy_above_that_mixture_meV_per_atom": 46}, "structure": {"cell": {"a": 6.436, "b": 7.011, "c": 8.583, "alpha": 63.47, "beta": 73.58, "gamma": 62.85}, "sites": [["Ag", "2i", 0.4003, 0.525, 0.8034], ["Au", "1a", 0, 0, 0], ["Np", "1g", 0, 0.5, 0.5], ["Cl", "2i", 0.0616, 0.8945, 0.3105], ["Cl", "2i", -0.0048, 0.5415, 0.7883], ["Cl", "2i", 0.4094, 0.8205, 0.9323], ["Cl", "2i", 0.4467, 0.2666, 0.5027]], "relaxed_in": "r²SCAN+rVV10", "before_relaxation": {"source": "a calculated one from the Alexandria database", "space_group": "P-1", "cell": {"a": 6.492, "b": 6.989, "c": 9.723, "alpha": 69.59, "beta": 79.37, "gamma": 67.27}, "sites": [["Ag", "2i", 0.4636, 0.5158, 0.8067], ["Au", "1a", 0, 0, 0], ["Np", "1g", 0, 0.5, 0.5], ["Cl", "2i", 0.0605, 0.8502, 0.3657], ["Cl", "2i", 0.0895, 0.5071, 0.7447], ["Cl", "2i", 0.3737, 0.8016, 0.9631], ["Cl", "2i", 0.4132, 0.288, 0.4508]]}}, "notes_on_the_results": {"notes": ["The crystal's relaxation moved far from the starting structure.", "Through its 4 Cl, Ag shares an edge with 1 Ag, and corners with 2 Au and 2 Np. Through its 4 Cl, Au shares corners with 4 Ag and 2 Np. Through its 6 Cl, Np shares corners with 4 Ag and 2 Au.", "Started from a learned potential's guess instead, DFT relaxes the crystal into another form, which isn't clearly lower.", "The NpCl₄ in the mixture lies 5 meV per atom below a measured form, which is in space group I4_1/amd (COD 4031207).", "Its bands and formation energy have no values with spin–orbit coupling, since the run with it ended with other moments than the run without, which may or may not be the coupling's doing. In r²SCAN+rVV10 their gaps are 0.59 eV with it and 0.67 eV without it, on their own k-mesh."]}, "run_times": {"relaxation_and_ground_state": ["The learned potential PET-OMat, first guess at the structure, which DFT may not use (12 atoms): 14 s on 4 vCPUs (Intel Xeon).", "r²SCAN+rVV10 single point, 73 runs: from 21 s (12 atoms, 60 k-points, spin-polarised, light settings) to 5.8 min (12 atoms, 144 k-points, spin-polarised) on 16 vCPUs, summing to 1.9 h.", "r²SCAN+rVV10 single point, 2 runs (12 atoms, 48 k-points, light settings): 48 to 73 s each on 4 vCPUs (Intel Xeon).", "r²SCAN+rVV10 single point, 2 runs (24 atoms, 72 k-points, spin-polarised): 4.9 to 6.5 min each on 32 vCPUs (Intel Xeon).", "r²SCAN+rVV10 relaxation, 13 runs (spin-polarised): from 85 s (12 atoms, 64 k-points, 5 steps) to 25 min (12 atoms, 96 k-points, 22 steps) on 16 vCPUs, summing to 2.0 h.", "r²SCAN+rVV10 relaxation (24 atoms, 36 k-points, spin-polarised, 5 steps): 10 min on 32 vCPUs (Intel Xeon).", "r²SCAN+rVV10 relaxation, with its SCF unconverged (12 atoms, 24 k-points, spin-polarised, 3 steps): 4.4 min on 16 vCPUs (Intel Xeon).", "r²SCAN+rVV10 single point with band energies, 3 runs (24 atoms, spin-polarised): from 1.8 min (24 k-points, bands at 10 k-points) to 4.6 min (72 k-points, bands at 102 k-points) on 16 vCPUs (Intel Xeon), summing to 10 min.", "r²SCAN+rVV10+SOC single point with band energies, 2 runs (24 atoms, 24 k-points): 11 min (bands at 10 k-points) and 70 min (with a search for the band edges over many further k-points) on 16 vCPUs (AMD EPYC).", "Together these used 99 vCPU-hours."]}}